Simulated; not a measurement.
{"formula": "Tl2O3", "space_group": "Ia-3", "property": "relaxed structure and ground state", "method": {"name": "PBE+D3", "program": "dft", "in_general": "The crystal is relaxed with density functional theory in a plane-wave PAW code, using PBE+D3, with spin. That is PBE, a GGA functional, with the D3(BJ) correction for dispersion forces. DFT starts from a learned potential's guess (PET-MAD or PET-OMat) where that lies near the starting structure, and from the starting structure too where the guess goes far. A few collinear magnetic orders are tried wherever a moment survives, and the relaxation keeps the starting symmetry unless such an order lowers it. All this is at 0 K, for perfectly ordered crystals, without zero-point energy, spin–orbit coupling or a Hubbard U."}, "values": {"volume_Å3_per_atom": 15.27, "density_g_per_cm3": 9.93, "formation_energy_eV_per_atom": -0.707, "band_gap_eV": 0.0, "magnetic_order": "none"}, "structure": {"cell": {"a": 10.69}, "sites": [["Tl", "8a", 0, 0, 0], ["Tl", "24d", 0.2828, 0, 0.25], ["O", "48e", 0.096, 0.1389, 0.6326]], "relaxed_in": "PBE+D3", "starting_structure": "a measured one from the Crystallography Open Database", "before_relaxation": {"space_group": "Ia-3", "cell": {"a": 10.536}, "sites": [["Tl", "8a", 0, 0, 0], ["Tl", "24d", 0.2843, 0, 0.25], ["O", "48e", 0.1069, 0.1482, 0.6397]]}}, "measured": ["Measured at an unlisted temperature: a = 10.536 Å (Berastegui et al., Solid State Sciences 6, 433, 2004; COD 1535188). The relaxed volume is 4.5% larger. In the measured cell, the relaxed fractional coordinates put every atom within 0.17 Å of its measured place. One Tl atom's 6 nearest O in the measured crystal lie at a mean of 2.42 Å, and in the relaxed one the same atoms lie at a mean of 2.30 Å. Either the calculation or the measurement may be at fault, since published coordinates are often much less sure than the cell."], "notes_on_the_results": {"notes": ["Relaxed Tl₂O₃: space group Ia-3, 40 atoms in the primitive cell, 15.27 Å³ per atom, 9.93 g/cm³", "Neighbours: Tl1 has 6 O at 2.30 Å [TlO₆ octahedron, angles 80 to 100°]. Tl2 has 6 O (2 at 2.25, 2 at 2.33 and 2 at 2.34 Å). O has 4 Tl at 2.25 to 2.34 Å. The shortest Tl–Tl distance is 3.54 Å.", "DFT ends in this structure both from the starting structure and from a learned potential's guess.", "Formation energy: −0.707 eV per atom, from hcp Tl (space group P6_3/mmc) and O₂ molecules.", "Magnetism: no moments survive from a start with parallel spins.", "Band gap (PBE+D3): none, or under 0.05 eV, as the valence and conduction bands touch or nearly do. The density of states at the Fermi level, averaged over about 0.1 eV, is 0.08 per eV per atom."]}, "run_times": {"this_calculation": ["The learned potential PET-MAD, first guess at the structure, which DFT may not use (40 atoms): 13 s on 4 vCPUs (Intel Xeon).", "PBE+D3 single point, 4 runs (40 atoms): from 8 s (32 k-points, light settings) to 16 s (3×3×3 k-mesh, spin-polarised) on 4 vCPUs (AMD EPYC), summing to 53 s.", "PBE+D3 single point (40 atoms, 6×6×6 k-mesh): 12 s on 16 vCPUs (AMD EPYC).", "PBE+D3 relaxation, 2 runs (40 atoms, 5 steps): 10 s (3×3×3 k-mesh) and 15 s (4×4×4 k-mesh) on 16 vCPUs.", "PBE+D3 single point with band energies (40 atoms, 5×5×5 k-mesh, bands at 38 k-points): 15 s on 16 vCPUs (AMD EPYC).", "s-dftd3, D3 dispersion energies at several volumes (40 atoms): 1 s on 4 vCPUs (AMD EPYC).", "Together these used 18 vCPU-minutes."]}}